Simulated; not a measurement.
{"material": "amorphous Mg₀.₈Nb₀.₂O₁.₁₁N₀.₁₂ on GaN", "family": "amorphous insulators on GaN and silicon carbide", "design": {"channel": "GaN", "host": "Mg", "guest": "Nb", "share": 0.2, "nitrogen": 0.1}, "what": "one cell of amorphous Mg₀.₈Nb₀.₂O₁.₁₁N₀.₁₂", "formula": "Mg44Nb11N7O61", "method": "Quenched from the melt with the learned potential PET-MAD, which also gave the vibrations, and relaxed with its cell in r²SCAN (our DFT code). The gap with vibrations is from one snapshot, so its difference from the gap at rest is noisy. A gap is at Γ. It passes over one filled level for every 20 anions, and up to as many empty ones that are spread over fewer than ten atoms. The optical permittivity is from r²SCAN in VASP.", "check_against_measurements": {"summary": "Barriers for holes were compared with 18 photoemission values from three groups, mostly of simple oxides on GaN. A change of insulator within one group's values was 0.63 eV off, against 1.03 eV for predicting no change, but among the metal oxides alone it was hardly better than predicting no change. Barriers for electrons failed the same check (1.6 eV off, no better than no change), and oxynitrides, the interface's own dipole and the other properties are unchecked.", "properties": {"barrier for holes": {"bar": "missed, with an error in a change of 0.63 eV, where 0.5 was allowed and predicting no change gives 1.03", "least_change_taken_as_resolved": "0.65 eV"}}, "failed": {"barrier for electrons": "an error in a change of 1.63 eV, against a bar of 0.50 and 1.60 for predicting no change"}}, "known_limit": "Against 12 measured cases on GaN and SiC, ten of this method's conduction edges were within about 0.8 eV, as often high as low. MgO's was about 3 eV too low, and that of an oxide of Al and Ti 1.5 eV too high. So a change in the barrier for electrons between insulators was no better than predicting none.", "caveats": ["By our own rule, a cell is partly crystallised if its cations' strongest Bragg peak is over half a perfect crystal's. Glassy ones have 0.15 to 0.4 of it, and some lie between.", "The hybrid's gaps of these glasses can miss those of real films by about 2 eV either way. Silica's is 9.9 eV against a measured 8.9 (Afanas'ev and Stesmans, 2000), and MgO's barriers on GaN are 2.3 eV for holes and 0.1 for electrons, against a measured 1.2 and 2.8 (Supardan and colleagues, 2019)."], "quench_ps": 14.7, "partly_crystallised": false, "density_g_cm3": 3.633, "optical_permittivity_zz": 3.525, "gap_ev": {"r2scan": 3.3, "hse06": 4.181, "dielectric_dependent_pbe0": 5.235, "dielectric_dependent_pbe0_with_vibrations": 4.913}, "cations": {"Mg": {"anions_around": 4.977, "median_bond_angstrom": 2.057}, "Nb": {"anions_around": 5.273, "median_bond_angstrom": 1.958}}, "largest_force_left_ev_angstrom": 0.034, "structure_from_learned_potential": {"lattice_angstrom": [[11.334, 0.0, 0.0], [0.0, 11.334, 0.0], [0.0, 0.0, 11.334]], "sites_fractional": [["Mg", 0.1493, 0.4286, 0.6849], ["Mg", 0.0532, 0.6829, 0.5787], ["O", 0.1148, 0.9996, 0.6642], ["Mg", 0.5223, 0.2378, 0.572], ["N", 0.7548, 0.499, 0.3437], ["O", 0.3653, 0.2185, 0.9622], ["O", 0.2223, 0.757, 0.603], ["Mg", 0.1805, 0.2694, 0.921], ["Mg", 0.7304, 0.9147, 0.2625], ["O", 0.5458, 0.3716, 0.9889], ["Mg", 0.4098, 0.3315, 0.1064], ["O", 0.9623, 0.6105, 0.4514], ["Mg", 0.7187, 0.3704, 0.4718], ["O", 0.697, 0.9037, 0.0818], ["N", 0.5501, 0.9521, 0.3037], ["O", 0.0264, 0.3594, 0.1052], ["Mg", 0.6335, 0.9981, 0.9495], ["Nb", 0.2218, 0.5397, 0.9953], ["O", 0.6646, 0.8915, 0.8012], ["Mg", 0.8695, 0.169, 0.1936], ["O", 0.5967, 0.5933, 0.819], ["O", 0.1933, 0.7167, 0.8439], ["O", 0.2207, 0.966, 0.912], ["O", 0.5219, 0.878, 0.5445], ["Nb", 0.2478, 0.1708, 0.5937], ["Mg", 0.4629, 0.7621, 0.4253], ["O", 0.9253, 0.6496, 0.194], ["O", 0.239, 0.7074, 0.0881], ["Mg", 0.7313, 0.5334, 0.9101], ["O", 0.5365, 0.3036, 0.2268], ["O", 0.7826, 0.9584, 0.5703], ["Mg", 0.4163, 0.2972, 0.3588], ["Mg", 0.6548, 0.3975, 0.133], ["Nb", 0.3057, 0.689, 0.7242], ["O", 0.4937, 0.0552, 0.8392], ["Mg", 0.0985, 0.8887, 0.8132], ["O", 0.2168, 0.5169, 0.5425], ["O", 0.4199, 0.7948, 0.772], ["Mg", 0.0331, 0.2319, 0.4426], ["Mg", 0.0118, 0.6633, 0.8414], ["O", 0.0334, 0.1607, 0.2672], ["O", 0.5233, 0.0839, 0.0937], ["O", 0.3283, 0.9292, 0.1434], ["Mg", 0.7051, 0.3234, 0.7183], ["O", 0.3635, 0.0472, 0.6318], ["Mg", 0.6154, 0.5929, 0.6426], ["O", 0.4078, 0.7135, 0.2645], ["Mg", 0.4028, 0.4701, 0.5493], ["O", 0.9741, 0.8075, 0.7067], ["O", 0.0062, 0.8619, 0.9747], ["N", 0.5219, 0.3109, 0.7528], ["O", 0.4996, 0.6143, 0.5068], ["Nb", 0.8473, 0.2316, 0.9428], ["Mg", 0.681, 0.838, 0.5034], ["O", 0.0567, 0.5947, 0.9959], ["Mg", 0.793, 0.6214, 0.4803], ["O", 0.1722, 0.6628, 0.3201], ["O", 0.9604, 0.0747, 0.4795], ["O", 0.0972, 0.2717, 0.6028], ["Mg", 0.4533, 0.6496, 0.1088], ["Mg", 0.7965, 0.1388, 0.4664], ["Mg", 0.2004, 0.9176, 0.5294], ["O", 0.3702, 0.537, 0.7131], ["Mg", 0.8749, 0.5044, 0.7243], ["O", 0.1647, 0.1617, 0.0632], ["Mg", 0.4736, 0.4742, 0.848], ["Mg", 0.0575, 0.7429, 0.0973], ["O", 0.8434, 0.638, 0.8366], ["O", 0.198, 0.4375, 0.8655], ["Nb", 0.5324, 0.2256, 0.8904], ["O", 0.6938, 0.1941, 0.6], ["O", 0.3122, 0.8782, 0.4019], ["O", 0.7935, 0.2894, 0.0872], ["O", 0.0359, 0.5563, 0.703], ["N", 0.7053, 0.1616, 0.8742], ["O", 0.9079, 0.0539, 0.7337], ["O", 0.1101, 0.8593, 0.2304], ["O", 0.3613, 0.4658, 0.3501], ["O", 0.4903, 0.1533, 0.4179], ["O", 0.0354, 0.8562, 0.4743], ["Nb", 0.2708, 0.8124, 0.251], ["Mg", 0.9332, 0.4525, 0.377], ["O", 0.7449, 0.4675, 0.616], ["Mg", 0.7967, 0.7783, 0.7496], ["Mg", 0.5639, 0.7551, 0.8712], ["Mg", 0.9732, 0.7522, 0.331], ["O", 0.7323, 0.7131, 0.6074], ["O", 0.9081, 0.09, 0.0359], ["Mg", 0.5382, 0.5162, 0.3573], ["Mg", 0.8666, 0.9194, 0.0686], ["O", 0.8995, 0.9135, 0.2415], ["O", 0.7677, 0.5262, 0.0729], ["O", 0.305, 0.2347, 0.2257], ["O", 0.2527, 0.4269, 0.1098], ["O", 0.3831, 0.5704, 0.9636], ["Nb", 0.1348, 0.2768, 0.1958], ["O", 0.8099, 0.3845, 0.8445], ["Nb", 0.5783, 0.1156, 0.2656], ["Nb", 0.2061, 0.513, 0.379], ["Mg", 0.9373, 0.5076, 0.0846], ["Mg", 0.5179, 0.9049, 0.1355], ["O", 0.4789, 0.7927, 0.0124], ["O", 0.5792, 0.565, 0.1923], ["Mg", 0.4987, 0.936, 0.7033], ["N", 0.7315, 0.748, 0.3464], ["Mg", 0.4419, 0.9946, 0.4473], ["O", 0.8734, 0.2999, 0.4367], ["Mg", 0.3233, 0.0756, 0.8308], ["Mg", 0.7352, 0.0578, 0.7179], ["Mg", 0.3333, 0.1022, 0.1], ["Mg", 0.042, 0.1615, 0.7327], ["N", 0.1032, 0.3861, 0.3397], ["O", 0.0043, 0.2428, 0.8764], ["O", 0.3429, 0.2954, 0.5465], ["O", 0.1945, 0.0951, 0.4584], ["O", 0.545, 0.3824, 0.4751], ["Mg", 0.3098, 0.8318, 0.9806], ["N", 0.7392, 0.1123, 0.2971], ["Nb", 0.7462, 0.6208, 0.2337], ["O", 0.2187, 0.1922, 0.7669], ["Mg", 0.0253, 0.9908, 0.3297], ["Mg", 0.0772, 0.0242, 0.0138], ["Nb", 0.9506, 0.9539, 0.5979]]}, "structure_after_r2scan": {"lattice_angstrom": [[11.522, 0.307, -0.095], [0.307, 11.197, 0.005], [-0.095, 0.005, 11.222]], "sites_fractional": [["Mg", 0.1535, 0.4367, 0.6884], ["Mg", 0.0486, 0.668, 0.5862], ["O", 0.1057, 0.9919, 0.6685], ["Mg", 0.5237, 0.2398, 0.5703], ["N", 0.735, 0.4949, 0.3567], ["O", 0.372, 0.2227, 0.9663], ["O", 0.2717, 0.7661, 0.5962], ["Mg", 0.1571, 0.2759, 0.9317], ["Mg", 0.7567, 0.9022, 0.2512], ["O", 0.5404, 0.3782, 0.986], ["Mg", 0.4148, 0.3361, 0.103], ["O", 0.9525, 0.5985, 0.4666], ["Mg", 0.7161, 0.363, 0.4757], ["O", 0.7105, 0.8965, 0.0754], ["N", 0.5711, 0.9458, 0.3089], ["O", 0.0789, 0.3713, 0.0823], ["Mg", 0.6368, 0.999, 0.9507], ["Nb", 0.2204, 0.5541, 0.9894], ["O", 0.6612, 0.8936, 0.8001], ["Mg", 0.8645, 0.2114, 0.2399], ["O", 0.5872, 0.589, 0.8146], ["O", 0.1751, 0.7187, 0.8184], ["O", 0.2295, 0.9622, 0.9159], ["O", 0.5077, 0.879, 0.5461], ["Nb", 0.2466, 0.1816, 0.5997], ["Mg", 0.4085, 0.7568, 0.4727], ["O", 0.9181, 0.5806, 0.229], ["O", 0.2486, 0.727, 0.0846], ["Mg", 0.7257, 0.5347, 0.9081], ["O", 0.5432, 0.2933, 0.222], ["O", 0.78, 0.9528, 0.563], ["Mg", 0.4242, 0.3026, 0.3545], ["Mg", 0.6504, 0.3989, 0.1289], ["Nb", 0.3139, 0.6892, 0.7383], ["O", 0.4923, 0.0587, 0.8431], ["Mg", 0.1063, 0.89, 0.8177], ["O", 0.1876, 0.5408, 0.5314], ["O", 0.4171, 0.8041, 0.7963], ["Mg", 0.0343, 0.2209, 0.4428], ["Mg", 0.9977, 0.6787, 0.8504], ["O", 0.034, 0.1614, 0.2613], ["O", 0.5354, 0.076, 0.0957], ["O", 0.3598, 0.9305, 0.1446], ["Mg", 0.7055, 0.3233, 0.7238], ["O", 0.3524, 0.0513, 0.6465], ["Mg", 0.6135, 0.5902, 0.6422], ["O", 0.3939, 0.7067, 0.2865], ["Mg", 0.3949, 0.4706, 0.5447], ["O", 0.9604, 0.8041, 0.7019], ["O", 0.0136, 0.8551, 0.9633], ["N", 0.523, 0.312, 0.7493], ["O", 0.4893, 0.6111, 0.5211], ["Nb", 0.8498, 0.2208, 0.9518], ["Mg", 0.6621, 0.8411, 0.481], ["O", 0.0566, 0.6089, 0.0108], ["Mg", 0.7871, 0.614, 0.4885], ["O", 0.142, 0.6776, 0.2925], ["O", 0.9596, 0.0618, 0.4653], ["O", 0.0896, 0.2794, 0.6028], ["Mg", 0.4335, 0.6344, 0.1204], ["Mg", 0.7954, 0.1224, 0.467], ["Mg", 0.197, 0.9242, 0.5304], ["O", 0.3487, 0.5263, 0.705], ["Mg", 0.876, 0.498, 0.7336], ["O", 0.1761, 0.1537, 0.0661], ["Mg", 0.4653, 0.4764, 0.842], ["Mg", 0.067, 0.76, 0.1138], ["O", 0.8322, 0.6424, 0.8376], ["O", 0.1993, 0.4377, 0.8745], ["Nb", 0.5325, 0.2263, 0.8877], ["O", 0.6975, 0.2006, 0.5935], ["O", 0.3027, 0.8958, 0.3955], ["O", 0.8131, 0.3012, 0.0968], ["O", 0.029, 0.5531, 0.7192], ["N", 0.7053, 0.1607, 0.8798], ["O", 0.9013, 0.0666, 0.7166], ["O", 0.1349, 0.9173, 0.1949], ["O", 0.3484, 0.4718, 0.3611], ["O", 0.4957, 0.1505, 0.4152], ["O", 0.0409, 0.8434, 0.4763], ["Nb", 0.2779, 0.8272, 0.2398], ["Mg", 0.9273, 0.4568, 0.3643], ["O", 0.7474, 0.4637, 0.6192], ["Mg", 0.7853, 0.7788, 0.7357], ["Mg", 0.57, 0.7521, 0.8783], ["Mg", 0.9559, 0.7218, 0.3376], ["O", 0.7115, 0.7159, 0.5995], ["O", 0.9167, 0.0813, 0.0324], ["Mg", 0.5306, 0.5295, 0.3649], ["Mg", 0.874, 0.9129, 0.0483], ["O", 0.9273, 0.8585, 0.2157], ["O", 0.7627, 0.5317, 0.0722], ["O", 0.3111, 0.2447, 0.2225], ["O", 0.309, 0.4833, 0.1118], ["O", 0.3598, 0.6068, 0.918], ["Nb", 0.1429, 0.2678, 0.2002], ["O", 0.8062, 0.3831, 0.8514], ["Nb", 0.5926, 0.107, 0.2643], ["Nb", 0.1915, 0.526, 0.3671], ["Mg", 0.9399, 0.498, 0.0785], ["Mg", 0.5395, 0.8898, 0.1413], ["O", 0.4956, 0.7704, 0.0292], ["O", 0.5715, 0.558, 0.1952], ["Mg", 0.4913, 0.9352, 0.7075], ["N", 0.7498, 0.7445, 0.3411], ["Mg", 0.4427, 0.9921, 0.4312], ["O", 0.8708, 0.29, 0.4061], ["Mg", 0.3202, 0.0813, 0.8373], ["Mg", 0.7325, 0.0572, 0.7144], ["Mg", 0.3481, 0.1039, 0.0986], ["Mg", 0.0382, 0.1625, 0.7308], ["N", 0.1054, 0.3883, 0.3327], ["O", 0.9951, 0.241, 0.8778], ["O", 0.3417, 0.3004, 0.5522], ["O", 0.1905, 0.1074, 0.4641], ["O", 0.5409, 0.3816, 0.4711], ["Mg", 0.3374, 0.8314, 0.9745], ["N", 0.7539, 0.093, 0.2903], ["Nb", 0.7392, 0.6079, 0.2384], ["O", 0.2085, 0.1993, 0.7733], ["Mg", 0.0187, 0.9769, 0.3139], ["Mg", 0.0972, 0.0072, 0.0373], ["Nb", 0.948, 0.9464, 0.5957]]}, "run_times": ["r²SCAN and HSE06 on the channel's crystal in our DFT code (4 atoms): 11 s on 16 vCPUs (Intel Xeon).", "melt, quench and vibrations of the glass with PET-MAD, 6 runs (123 atoms): 2,647 to 3,826 s each on 4 vCPUs (AMD EPYC).", "r²SCAN relaxation of the glass in our DFT code, 6 runs (123 atoms): 185 to 620 s each on 16 vCPUs (AMD EPYC).", "levels of the glass in our DFT code, once with HSE06 and twice with dielectric-dependent PBE0, 6 runs (123 atoms): 442 to 707 s each on 16 vCPUs (AMD EPYC, Intel Xeon).", "melt and quench of the insulator on the channel with PET-MAD, 10 runs (311 atoms): 907 to 1,998 s each on 16 vCPUs (AMD EPYC, Intel Xeon).", "r²SCAN relaxation of the stack in our DFT code, 10 runs (401 atoms): 403 to 1,127 s each on 16 vCPUs (AMD EPYC, Intel Xeon)."]}